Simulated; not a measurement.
{"formula": "AgAu6Al2", "space_group": "C2/m", "property": "relaxed structure and formation energy", "method": {"name": "r²SCAN", "program": "dft", "known_error": "On alloys and other crystals with few anions or none in our tests, it missed measured formation enthalpies by 0.05 eV per atom and volumes by 1.5% on average. Its competing phases and elements may have used any of our builds. Put on one zero, their energies agreed within 0.13 meV per atom in nine of ten, but about one magnetic run in fifty ended in another state."}, "notes": ["A learned potential took the relaxation's first steps, and DFT finished it. No distortion of lower symmetry was looked for, except any that an order of spins or orbitals brings, so the crystal may be unstable against one.", "The values with spin–orbit coupling rest on a further run, with no atom moved. All the others leave it out.", "The hull is built from a list of measured and predicted phases of these elements, in the same method. Most of those were relaxed by a learned potential and then loosely by DFT, which in a few left the potential's cell as it was.", "In our tests the cohesive energies of 22 transition metals missed by 0.4 eV per atom on average, and a compound carries its elements' errors in proportion.", "The states at the Fermi level are averaged over about 0.1 eV.", "A label such as Au1 counts that element's sites, in the structure's order.", "The formation energy is relative to fcc Ag, fcc Au and fcc Al.", "Our list of phases has no other structure of this formula, so none was compared."], "structure": {"cell": {"a": 12.222, "b": 4.158, "c": 8.074, "beta": 123.96}, "sites": [["Ag", "2a", 0, 0, 0], ["Au", "4i", 0.0705, 0, 0.4099], ["Au", "4i", 0.2643, 0, 0.3408], ["Au", "4i", 0.4143, 0, 0.1456], ["Al", "4i", 0.1963, 0, 0.8108]], "relaxed_in": "r²SCAN", "before_relaxation": {"source": "a calculated one from the Alexandria database", "space_group": "C2/m", "cell": {"a": 12.362, "b": 4.219, "c": 8.088, "beta": 123.83}, "sites": [["Ag", "2a", 0, 0, 0], ["Au", "4i", 0.0709, 0, 0.4095], ["Au", "4i", 0.2643, 0, 0.339], ["Au", "4i", 0.4137, 0, 0.1434], ["Al", "4i", 0.1943, 0, 0.81]]}}, "values": {"formation_energy_eV_per_atom": -0.154, "energy_above_hull_meV_per_atom": 85, "cohesive_energy_eV_per_atom": 3.55, "band_gap_eV": 0.0, "states_at_fermi_level_per_eV_per_atom": 0.28, "unenhanced_sommerfeld_coefficient_mJ_per_K2_per_mol_of_atoms": 0.67, "density_g_per_cm3": 13.11, "volume_Å3_per_atom": 18.91, "magnetic_order": "none", "formation_energy_with_spin_orbit_eV_per_atom": -0.16, "band_gap_with_spin_orbit_eV": 0.0, "states_at_fermi_level_with_spin_orbit_per_eV_per_atom": 0.29, "dimensions_of_bonding": 3, "is_polar": false, "nearest_neighbours_Å": {"Au–Al": 2.52, "Ag–Au": 2.84}, "neighbours": {"Ag": "8 Au (2 at 2.84, 4 at 2.86 and 2 at 2.92 Å)", "Au1": "2 Al at 2.70 and 2.71 Å, 6 Au (1 at 2.72, 3 at 2.81 and 2 at 2.82 Å) and 1 Ag at 2.92 Å", "Au2": "2 Al at 2.59 Å, 4 Au (1 at 2.72, 2 at 2.81 and 1 at 3.01 Å) and 1 Ag at 2.84 Å", "Au3": "3 Al (1 at 2.52 and 2 at 2.61 Å), 3 Au (2 at 2.82 and 1 at 3.01 Å) and 2 Ag at 2.86 Å", "Al": "7 Au at 2.52 to 2.71 Å"}, "shortest_distances_of_other_pairs_Å": {"Al–Al": 3.3, "Ag–Al": 3.49}, "lowest_mixture_of_other_formulas": [{"formula": "Au8Al3", "space_group": "R-3c", "share_of_atoms": 0.667, "formation_energy_eV_per_atom": -0.274, "structure_is_from": "the Materials Project"}, {"formula": "AgAu", "space_group": "P4/mmm", "share_of_atoms": 0.222, "formation_energy_eV_per_atom": -0.079, "structure_is_by_analogy": true}, {"formula": "Au7Al4", "space_group": "P2_1/m", "share_of_atoms": 0.111, "formation_energy_eV_per_atom": -0.349, "structure_is_from": "our own calculations"}], "energy_above_that_mixture_meV_per_atom": 85}, "notes_on_the_results": {"notes": ["No lower state came from starting with parallel spins."]}, "run_times": {"relaxation_and_ground_state": ["The learned potential PET-MAD, first guess at the structure, which DFT may not use (9 atoms): 11 s on 4 vCPUs (AMD EPYC).", "r²SCAN single point, 2 runs (9 atoms): 20 s (60 k-points, spin-polarised) and 20 s (200 k-points, light settings) on 4 vCPUs (Intel Xeon).", "r²SCAN single point, 3 runs (9 atoms): from 9 s to 12 s (both of those: 200 k-points, spin-polarised, light settings) on 16 vCPUs (Intel Xeon), summing to 32 s.", "r²SCAN relaxation, 2 runs (9 atoms, 6 steps): 15 s (225 k-points) and 34 s (540 k-points) on 16 vCPUs (Intel Xeon).", "r²SCAN single point with band energies (9 atoms, 288 k-points, bands at 347 k-points): 15 s on 16 vCPUs (Intel Xeon).", "r²SCAN single point with density of states (9 atoms, 135 k-points, 1,080-point k-mesh for the density of states): 22 s on 16 vCPUs (Intel Xeon).", "r²SCAN+SOC single point with density of states (9 atoms, 135 k-points, 1,080-point k-mesh for the density of states): 28 s on 16 vCPUs (AMD EPYC).", "Together these used 42 vCPU-minutes."]}}